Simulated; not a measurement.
{"formula": "Y2Rh2Bi", "space_group": "P4/mbm", "property": "relaxed structure and formation energy", "method": {"name": "r²SCAN", "program": "dft", "known_error": "On compounds other than oxides and halides in our tests, it missed measured formation enthalpies by 0.06 eV per atom and volumes by 1.6% on average. Its competing phases and elements may have used any of our builds. Put on one zero, their energies agreed within 0.13 meV per atom in nine of ten, but about one magnetic run in fifty ended in another state."}, "notes": ["A learned potential took the relaxation's first steps, and DFT finished it. No distortion of lower symmetry was looked for, except any that an order of spins or orbitals brings, so the crystal may be unstable against one.", "The values with spin–orbit coupling rest on a further run, with no atom moved. All the others leave it out. In our tests on four compounds of Pb, formation energies lay 0.12 eV per atom below measured enthalpies on average without the coupling, and 0.03 below with it.", "The hull is built from a list of measured and predicted phases of these elements, in the same method. Most of those were relaxed by a learned potential and then loosely by DFT, which in a few left the potential's cell as it was.", "In our tests the cohesive energies of 22 transition metals missed by 0.4 eV per atom on average, and a compound carries its elements' errors in proportion.", "Without spin–orbit coupling, which lowers free atoms of Tl, Pb, Bi and Po, the cohesive energy is too high.", "The states at the Fermi level are averaged over about 0.1 eV.", "The formation energy is relative to hcp Y (ferromagnetic in r²SCAN, unlike the real metal; the moments lower that metal by about 40 meV per Y atom), fcc Rh and rhombohedral Bi.", "Our list of phases has no other structure of this formula, so none was compared."], "values": {"formation_energy_eV_per_atom": -0.78, "energy_above_hull_meV_per_atom": 135, "cohesive_energy_eV_per_atom": 5.06, "band_gap_eV": 0.0, "states_at_fermi_level_per_eV_per_atom": 0.57, "unenhanced_sommerfeld_coefficient_mJ_per_K2_per_mol_of_atoms": 1.34, "density_g_per_cm3": 9.13, "volume_Å3_per_atom": 21.55, "magnetic_order": "none", "formation_energy_with_spin_orbit_eV_per_atom": -0.755, "band_gap_with_spin_orbit_eV": 0.0, "states_at_fermi_level_with_spin_orbit_per_eV_per_atom": 0.58, "dimensions_of_bonding": 3, "is_polar": false, "nearest_neighbours_Å": {"Rh–Rh": 2.84, "Y–Rh": 2.84, "Rh–Bi": 3.0}, "neighbours": {"Y": "6 Rh (2 at 2.84 and 4 at 2.96 Å), 4 Bi at 3.39 Å and 3 Y (1 at 3.66 and 2 at 3.67 Å)", "Rh": "1 Rh at 2.84 Å, 6 Y (2 at 2.84 and 4 at 2.96 Å) and 2 Bi at 3.00 Å", "Bi": "4 Rh at 3.00 Å and 8 Y at 3.39 Å"}, "shortest_distances_of_other_pairs_Å": {"Bi–Bi": 3.67}, "lowest_mixture_of_other_formulas": [{"formula": "YRh2", "space_group": "Fd-3m", "share_of_atoms": 0.6, "formation_energy_eV_per_atom": -0.774, "structure_is_from": "the Materials Project"}, {"formula": "YBi", "space_group": "Fm-3m", "share_of_atoms": 0.4, "formation_energy_eV_per_atom": -1.128, "structure_is_from": "the Materials Project"}], "energy_above_that_mixture_meV_per_atom": 135}, "structure": {"cell": {"a": 7.663, "c": 3.67}, "sites": [["Y", "4g", 0.1691, 0.6691, 0], ["Rh", "4h", 0.3692, 0.8692, 0.5], ["Bi", "2b", 0, 0, 0.5]], "relaxed_in": "r²SCAN", "before_relaxation": {"source": "a calculated one from the Alexandria database", "space_group": "P4/mbm", "cell": {"a": 7.762, "c": 3.657}, "sites": [["Y", "4g", 0.1669, 0.6669, 0], ["Rh", "4h", 0.3689, 0.8689, 0.5], ["Bi", "2b", 0, 0, 0.5]]}}, "notes_on_the_results": {"notes": ["No lower state came from starting with parallel or opposed spins."]}, "run_times": {"relaxation_and_ground_state": ["The learned potential PET-MAD, first guess at the structure, which DFT may not use (10 atoms): 11 s on 4 vCPUs (AMD EPYC).", "r²SCAN single point, 9 runs (10 atoms): from 5 s (160 k-points, light settings) to 52 s (160 k-points, spin-polarised, light settings) on 4 vCPUs, summing to 2.6 min.", "r²SCAN single point, 3 runs (20 atoms, 96 k-points, spin-polarised, light settings): 19 to 21 s each on 16 vCPUs (Intel Xeon), summing to 60 s.", "r²SCAN relaxation, 2 runs (10 atoms): 7 s (180 k-points, 5 steps) and 10 s (400 k-points, 4 steps) on 16 vCPUs (Intel Xeon).", "r²SCAN single point with band energies (10 atoms, 275 k-points, bands at 128 k-points): 10 s on 16 vCPUs (Intel Xeon).", "r²SCAN single point with density of states (10 atoms, 108 k-points, 864-point k-mesh for the density of states): 12 s on 4 vCPUs (AMD EPYC).", "r²SCAN+SOC single point with density of states (10 atoms, 108 k-points, 864-point k-mesh for the density of states): 25 s on 16 vCPUs (Intel Xeon).", "Together these used 42 vCPU-minutes."]}}